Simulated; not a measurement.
{"formula": "YNiSb2", "space_group": "P4/nmm", "property": "electric field gradients and quadrupole couplings", "method": {"name": "r²SCAN", "program": "our DFT code", "known_error": "In our tests on 74 crystals, 83 quadrupole couplings of various elements lay typically 10% from the measured ones, and within 25% four times in five, though small ones can be far off."}, "notes": ["The gradients are for atoms at rest. Vzz is the tensor's principal value of largest size. A coupling is the size of eQVzz/h, for the isotope's tabulated quadrupole moment Q (Stone, IAEA, INDC(NDS)-0833, 2021). A site's number counts its element's sites in the structure's order.", "Spin–orbit coupling is left out, which can move the gradients at and beside Sb. In our tests it moved some heavy elements' by next to nothing, and Bi's in Bi₂Se₃ by over half.", "The gradient at Ni is less sure than the known error says. In our repeats of gradients over 0.3 × 10²¹ V/m² that passed our other checks, our DFT code's and VASP's sizes differed by over a quarter at 17 of 48 sites of Ni and 12 of 44 of Ir, against 4% of all others."], "caution": "Some of these results are doubtful; see the notes after them.", "values": {"sites": {"Y": {"Vzz_1e21_V_per_m2": -1.99, "asymmetry": 0.0}, "Ni": {"Vzz_1e21_V_per_m2": 1.06, "asymmetry": 0.0, "isotope": "61Ni", "quadrupole_coupling_size_MHz": 4.14, "highest_NQR_line_MHz": 2.07}, "Sb1": {"Vzz_1e21_V_per_m2": -33.4, "asymmetry": 0.0, "Vzz_axis": "along c", "isotope": "121Sb", "quadrupole_coupling_size_MHz": 438, "highest_NQR_line_MHz": 131}, "Sb2": {"Vzz_1e21_V_per_m2": 4.84, "asymmetry": 0.0, "Vzz_axis": "along c", "isotope": "121Sb", "quadrupole_coupling_size_MHz": 63.6, "highest_NQR_line_MHz": 19.1}}}, "structure": {"origin_choice": 2, "cell": {"a": 4.339, "c": 9.461}, "sites": [["Y", "2c", 0.25, 0.25, 0.2395], ["Ni", "2a", 0.75, 0.25, 0], ["Sb", "2b", 0.75, 0.25, 0.5], ["Sb", "2c", 0.25, 0.25, 0.8631]], "relaxed_in": "r²SCAN", "starting_structure": "a calculated one from the Alexandria database"}, "ground_state": {"method": "r²SCAN", "program": "our DFT code", "energy_above_hull_meV_per_atom": 73, "magnetic_order": "none"}, "notes_on_the_results": {"notes": ["By Löwdin's projections, Sb1's p orbital along the axis of Vzz holds 1.39 electrons, and the two across it 1.02 each on average; Sb2's p orbital along the axis of Vzz holds 1.24 electrons, and the two across it 1.27 each on average. These counts move charge from anions to cations, so they compare only between sites with like neighbours, and to about 0.03 electron. In our tests such counts followed large changes of a gradient, but not always those of about 10%.", "At Y and Ni, a coarser mesh of k-points may change the gradient by up to a quarter, or by 0.04 × 10²¹ V/m² where it is small."]}, "run_times": {"this_property": ["Our DFT code, r²SCAN single point with electric field gradients (8 atoms, 2,250 k-points): 15 s on 16 vCPUs (AMD EPYC).", "Our DFT code, r²SCAN single point with electric field gradients (8 atoms, 1,152 k-points): 38 s on 4 vCPUs (Intel Xeon).", "Our DFT code, r²SCAN single point (8 atoms, 486 k-points): 27 s on 4 vCPUs (Intel Xeon).", "Together these used 8.3 vCPU-minutes."]}}